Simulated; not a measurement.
{"property": "segregation of a dopant, solute or vacancy to a planar fault", "host": "Hf", "host_structure": "hcp", "fault": "I2 stacking fault on (0 0 0 1)", "guest": "Zr on a site of Hf", "series": ["Guests on sites of Hf at the I2 stacking fault on (0 0 0 1) in hcp Hf"], "definition": "A segregation energy is that of the cell with the guest at a site, less that with it at the reference, 11.4 Å from the fault's middle. A negative one means that the fault binds the guest.", "method": "r²SCAN, with plane waves and PAW, in a fixed periodic cell of 120 sites, in which the faults lie 25 Å apart and the guest 11.1 Å from its images. The learned potential PET-MAD, which knows no charge, relaxed 12 starts, with the guest or its neighbours pushed off each site. r²SCAN relaxed every atom, from each ideal site, keeping each start's symmetry. The plane waves faded out smoothly about a cutoff of 330 eV, with Gaussian smearing of 0.2 eV, and energies are taken to zero width. It was relaxed on 3×3×1 k-points, and its energy is on 6×6×2. The DFT code's search for lower electronic states ran on each final structure, on the coarser mesh, and included magnetic ones. PBEsol and RPBE repeated the main sites as single points on r²SCAN's structures, at 300 and 300 eV. The structures were scaled by 0.989 for PBEsol and 1.012 for RPBE, which brings the pure host to that functional's own volume. There is no spin–orbit coupling, and no vibration or temperature. Neighbours are listed out to 3.81 Å, or to 1.22 times the nearest one's distance if that is more.", "known_errors": "No segregation energy has been checked directly. The changes that they imply in an intrinsic fault's energy missed their check against four measured alloys of Cu and Ag, with 5 to 10% of solute: all fell, as measured, but the median error was 75% (8 mJ/m²), and the three of Cu fell too far. Wider or longer cells, or denser k-meshes, moved the energies of ten substitutional solutes in nonmagnetic elemental metals by 0.005 eV (5%) on average, and at most by 0.02. Larger cells weren't tried in compounds. A search with three times the starts and no symmetry changed one of 13 cases drawn at random, none of them an interstitial, by over 0.01 eV. That was Ni in TiN, by 0.06, which can leave its site in several directions. A metal's expansion is an estimate, corrected by the finer mesh's stress and a guessed stiffness, and can differ by 0.05 Å from its relaxed structure's.", "segregation_energy_on_the_site_nearest_the_fault's_middle_eV": {"r2SCAN": -0.024, "PBEsol": -0.023, "RPBE": -0.017}, "agreement": "The methods agree on the sign. They span 0.007, or 33% of their mean size.", "sites": [{"height_ang": -1.28, "segregation_energy_eV": {"r2SCAN": -0.024, "PBEsol": -0.023, "RPBE": -0.017}, "r2SCAN": {"without_the_guest": {"stacking": "cubic", "neighbours_ang": "3 Hf at 3.144, 3 Hf at 3.160, 6 Hf at 3.199"}, "neighbours_ang": "3 Hf at 3.157, 3 Hf at 3.175, 6 Hf at 3.215", "move_off_the_site_ang": 0.0, "segregation_on_the_coarser_mesh_eV": -0.022}}, {"height_ang": -3.83, "segregation_energy_eV": {"r2SCAN": 0.0, "PBEsol": -0.004, "RPBE": 0.0}, "r2SCAN": {"without_the_guest": {"stacking": "hexagonal", "neighbours_ang": "3 Hf at 3.137, 3 Hf at 3.144, 6 Hf at 3.199"}, "neighbours_ang": "3 Hf at 3.150, 3 Hf at 3.160, 6 Hf at 3.207", "move_off_the_site_ang": 0.0, "segregation_on_the_coarser_mesh_eV": 0.002}}, {"height_ang": -8.88, "segregation_energy_eV": {"r2SCAN": 0.0}, "r2SCAN": {"without_the_guest": {"stacking": "hexagonal", "neighbours_ang": "3 Hf at 3.123, 3 Hf at 3.130, 6 Hf at 3.199"}, "neighbours_ang": "3 Hf at 3.136, 3 Hf at 3.144, 6 Hf at 3.208", "move_off_the_site_ang": 0.0, "segregation_on_the_coarser_mesh_eV": 0.0}}, {"height_ang": -11.41, "role": "the reference", "stands_at_eV": 0.0, "r2SCAN": {"without_the_guest": {"stacking": "hexagonal", "neighbours_ang": "3 Hf at 3.125, 3 Hf at 3.130, 6 Hf at 3.199"}, "neighbours_ang": "3 Hf at 3.136, 3 Hf at 3.144, 6 Hf at 3.208", "move_off_the_site_ang": 0.0}}], "change_in_the_fault's_energy_for_each_percent_of_those_sites_mJ_per_m2": {"about": "It's an estimate for dilute guests spread at random, with no segregation. One part sums the energies on the 4 atomic planes of Hf nearest the fault, and is uncertain by about 0.4, from the reference alone. The other is from the fault's own stress, as each per cent changes the lattice by +0.017%, taken as alike along all axes.", "r2SCAN": -0.7, "its_parts": {"from_the_sites": -0.8, "from_the_lattice": 0.2}}, "relaxation_volume_at_the_reference_from_the_cell's_pressure_r2SCAN_ang3": 1.1, "clean_fault_r2SCAN": {"energy_mJ_per_m2": 346, "expansion_along_the_normal_ang": 0.1, "volume_for_each_site_ang3": 22.45}, "perfect_crystal_r2SCAN": {"space_group": "P6_3/mmc (194)", "unstrained_cell_to_which_the_indices_refer": {"a_ang": 3.198, "b_ang": 3.198, "c_ang": 5.047, "alpha": 90.0, "beta": 90.0, "gamma": 120.0}, "bulk_modulus_at_fixed_shape_and_sites_GPa": 110}, "structures_r2SCAN": {"about": "The atoms are those nearest the guest, in Å from it, with z along the fault's normal.", "cell_ang": [[9.596, -5.54, 0.0], [0.0, 11.08, 0.0], [-1.599, -0.923, 25.337]], "at_a_height_of_-1.28_ang": ["Zr 0.000 0.000 0.000", "Hf -1.606 -0.927 -2.554", "Hf 1.610 -0.927 -2.554", "Hf 0.002 1.858 -2.554", "Hf 0.001 -1.854 2.577", "Hf -1.605 0.928 2.577", "Hf 1.608 0.928 2.577", "Hf 1.608 -2.784 0.002", "Hf -1.607 2.784 0.002", "Hf 1.607 2.784 0.002", "Hf 3.215 0.000 0.002", "Hf -1.608 -2.784 0.002", "Hf -3.215 -0.001 0.002", "Hf 0.002 -3.685 -2.541", "Hf -3.190 1.844 -2.541", "Hf 3.194 1.844 -2.541", "Hf -3.192 -1.843 2.563", "Hf 3.195 -1.843 2.563", "Hf 0.001 3.689 2.563", "Hf 0.000 0.000 -5.077", "Hf -1.600 -0.924 5.110", "Hf 1.599 -0.924 5.111", "Hf 0.000 1.847 5.111", "Hf 3.201 -3.694 -2.544", "Hf -1.599 4.619 -2.544", "Hf 4.802 -0.921 -2.544", "Hf 1.603 4.619 -2.544", "Hf -1.596 -4.617 2.568", "Hf -4.796 0.926 2.568", "Hf 1.599 -4.617 2.568"], "at_the_reference": ["Zr 0.000 0.000 0.000", "Hf -1.605 -0.927 -2.529", "Hf 1.609 -0.927 -2.529", "Hf 0.002 1.857 -2.529", "Hf -1.604 -0.926 2.538", "Hf 1.609 -0.926 2.538", "Hf 0.002 1.857 2.538", "Hf 1.602 2.780 0.000", "Hf 3.208 -0.003 0.000", "Hf -1.606 -2.777 0.000", "Hf 1.607 -2.777 0.000", "Hf -3.208 -0.003 0.000", "Hf -1.602 2.780 0.000", "Hf 0.002 -3.687 -2.518", "Hf -3.192 1.845 -2.518", "Hf 3.196 1.845 -2.518", "Hf 0.002 -3.687 2.528", "Hf -3.192 1.845 2.528", "Hf 3.196 1.845 2.528", "Hf 0.000 0.000 5.045", "Hf 0.000 0.000 -5.045", "Hf 3.203 -3.694 -2.520", "Hf -1.598 4.621 -2.520", "Hf -4.799 -0.923 2.529", "Hf -3.199 -3.694 2.529", "Hf 4.803 -0.923 -2.520", "Hf 1.602 4.621 -2.520", "Hf 3.203 -3.694 2.529", "Hf -1.598 4.621 2.529", "Hf 4.795 2.769 0.000"]}, "run_times": ["r²SCAN relaxation of the perfect crystal, in the DFT code (2 atoms): 20 s on 8 vCPUs (AMD EPYC).", "r²SCAN relaxation of a fault, with single points of it and of the perfect crystal, in the DFT code (10 atoms): 717 s on 16 vCPUs (Intel Xeon).", "a search of a guest's sites and forms on the learned potential PET-MAD (120 atoms): 20 s on 16 vCPUs (Intel Xeon).", "r²SCAN runs of the wide cell without a guest, in the DFT code, 2 runs (120 atoms): 303 to 1,050 s each on 16 vCPUs (Intel Xeon).", "r²SCAN relaxation and single point of a guest at one site, in the DFT code, 4 runs (120 atoms): 1,820 to 2,779 s each on 16 vCPUs (AMD EPYC, Intel Xeon).", "PBEsol search for the perfect crystal's volume, in the DFT code (2 atoms): 12 s on 8 vCPUs (Intel Xeon).", "PBEsol single points on r²SCAN's structures, in the DFT code, 3 runs (120 atoms): 969 to 1,224 s each on 16 vCPUs (AMD EPYC 9755, Intel Xeon 6975P-C).", "RPBE search for the perfect crystal's volume, in the DFT code (2 atoms): 15 s on 8 vCPUs (Intel Xeon).", "RPBE single points on r²SCAN's structures, in the DFT code, 3 runs (120 atoms): 1,385 to 2,034 s each on 16 vCPUs (Intel Xeon)."]}